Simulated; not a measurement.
{"formula": "LaRhBi2", "space_group": "P4/nmm", "property": "magnetic ground state among collinear orders", "method": {"name": "r²SCAN+rVV10", "program": "dft", "known_error": "On metals with no moment on V to Ni or in an f shell in our tests, it told rightly whether a magnet has a net moment or is an antiferromagnet in 4 of 7, gave moments to 7 of 18 that have no magnetic order, and made weak magnets' moments several times too large. Its competing phases and elements may have used any of our builds. Put on one zero, their energies agreed within 0.13 meV per atom in nine of ten, but about one magnetic run in fifty ended in another state."}, "notes": ["The moments are spins alone, and a site's is that within a sphere whose radius is about 0.4 of its atom's shortest bond.", "The values with spin–orbit coupling rest on a further run, with no atom moved and the spins started along c. All the others leave it out.", "The polarisation is averaged over about 0.1 eV.", "The magnetic orders were compared without spin–orbit coupling, which is strong on Rh, and can change which is lowest."], "caution": "Some of these results are doubtful; see the notes after them.", "values": {"magnetic_order": "ferromagnetic", "kind_of_order_is_decided_in_this_method": false, "net_moment_μB_per_formula_unit": 0.43, "magnetisation_T": 0.047, "site_moments_μB": {"Rh": 0.42}, "spin_polarisation_at_fermi_level_percent": 7, "with_spin_orbit": {"sizes_of_spin_moments_μB": {"Rh": 0.46}, "net_spin_moment_μB_per_formula_unit": 0.51}, "without_it_on_the_same_k_points": {"sizes_of_spin_moments_μB": {"Rh": 0.45}, "net_spin_moment_μB_per_formula_unit": 0.49}, "list_of_orders": [{"order": "spins opposed in none of the Rh–Rh pairs at 3.25 Å and all at 10.02 Å", "energy_meV_per_magnetic_atom": -0.5}, {"order": "parallel spins", "energy_meV_per_magnetic_atom": 0}, {"order": "spins opposed in none of the Rh–Rh pairs at 3.25 Å and half at 10.02 Å", "energy_meV_per_magnetic_atom": 0.5}, {"order": "spins opposed in half of the Rh–Rh pairs at 3.25 Å and none at 10.02 Å (0.2 μB on Rh)", "energy_meV_per_magnetic_atom": 8.0}]}, "structure": {"origin_choice": 2, "cell": {"a": 4.6, "c": 10.019}, "sites": [["La", "2c", 0.25, 0.25, 0.2356], ["Rh", "2a", 0.75, 0.25, 0], ["Bi", "2b", 0.75, 0.25, 0.5], ["Bi", "2c", 0.25, 0.25, 0.8499]], "relaxed_in": "r²SCAN+rVV10", "starting_structure": "a calculated one from the Alexandria database"}, "ground_state": {"method": "r²SCAN+rVV10", "program": "dft", "energy_above_hull_meV_per_atom": 21}, "notes_on_the_results": {"notes": ["By their coarse meshes of k-points, the list's energies can be several meV off.", "The magnetic order is undecided, since the lowest states are too close to rank with confidence. One of them has opposed spins and no net moment, and the values are for another. DFT often gives a metal weak moments that the real one lacks, so this one's may not be real.", "This is the lowest state found from 11 collinear starts. The list's distances and energies, per Rh, are from rougher runs with fewer k-points, on the structure relaxed from parallel spins. With the full k-points, and relaxed only where that promised a gain, the best other state lies 1.1 meV per Rh higher. The list leaves out further states, from +8.1 up."]}}